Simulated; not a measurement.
{"formula": "WRu5Si4", "space_group": "P4/mmm", "property": "electric field gradients and quadrupole couplings", "method": {"name": "r²SCAN", "program": "dft", "known_error": "In our tests on 74 crystals, 83 quadrupole couplings of various elements lay typically 10% from the measured ones, and within 25% four times in five, though small ones can be far off."}, "notes": ["The gradients are for atoms at rest. Vzz is the tensor's principal value of largest size. A coupling is the size of eQVzz/h, for the isotope's tabulated quadrupole moment Q (Stone, IAEA, INDC(NDS)-0833, 2021). A site's number counts its element's sites in the structure's order.", "Spin–orbit coupling is left out, which can move the gradients at and beside W. In our tests it moved some heavy elements' by next to nothing, and Bi's in Bi₂Se₃ by over half.", "We haven't compared a gradient at W with measurement, so the known error doesn't cover it."], "caution": "Some of these results are doubtful; see the notes after them.", "values": {"sites": {"W": {"Vzz_1e21_V_per_m2": 10.1, "asymmetry": 0.0}, "Ru1": {"Vzz_1e21_V_per_m2": 0.79, "asymmetry": 0.0, "Vzz_axis": "along c", "isotope": "101Ru", "quadrupole_coupling_size_MHz": 8.8, "highest_NQR_line_MHz": 2.64}, "Ru2": {"Vzz_1e21_V_per_m2": -0.57, "asymmetry": 0.0, "Vzz_axis": "along c", "isotope": "101Ru", "quadrupole_coupling_size_MHz": 6.36, "highest_NQR_line_MHz": 1.91}, "Ru3": {"Vzz_1e21_V_per_m2": 0.32, "asymmetry": 0.0, "Vzz_axis": "along c", "isotope": "101Ru", "quadrupole_coupling_size_MHz": 3.58, "highest_NQR_line_MHz": 1.07}, "Si1": {"Vzz_1e21_V_per_m2": -0.59, "asymmetry": 0.0}, "Si2": {"Vzz_1e21_V_per_m2": 0.01}}}, "structure": {"cell": {"a": 2.882, "c": 15.391}, "sites": [["W", "1a", 0, 0, 0], ["Ru", "1d", 0.5, 0.5, 0.5], ["Ru", "2h", 0.5, 0.5, 0.1224], ["Ru", "2h", 0.5, 0.5, 0.3111], ["Si", "2g", 0, 0, 0.2109], ["Si", "2g", 0, 0, 0.4041]], "relaxed_in": "r²SCAN", "starting_structure": "a calculated one from the Alexandria database"}, "ground_state": {"method": "r²SCAN", "program": "dft", "energy_above_hull_meV_per_atom": 2, "magnetic_order": "none"}, "notes_on_the_results": {"notes": ["At Ru1, a coarser mesh of k-points changes the gradient by 12%.", "At Ru2, a coarser mesh of k-points changes the gradient by 7%.", "At Ru3, a coarser mesh of k-points changes the gradient by 10%.", "By Löwdin's projections, Ru1's d orbitals hold 7.59 electrons, and dxy + dx²−y² − (dxz + dyz)/2 − dz² is +0.03, with z along the axis of Vzz; Ru2's d orbitals hold 7.47 electrons, and dxy + dx²−y² − (dxz + dyz)/2 − dz² is −0.02, with z along the axis of Vzz; Ru3's d orbitals hold 7.60 electrons, and dxy + dx²−y² − (dxz + dyz)/2 − dz² is +0.02, with z along the axis of Vzz. These counts move charge from anions to cations, so they compare only between sites with like neighbours, and to about 0.03 electron. A positive imbalance makes Vzz more positive, but uneven p orbitals, which aren't counted, often outweigh it.", "At W, Si1 and Si2, a coarser mesh of k-points may change the gradient by up to a quarter, or by 0.04 × 10²¹ V/m² where it is small.", "At Si2 the asymmetry comes out as 0.00. Only Vzz is given as a value, and it shows only that the gradient is near zero, since in a metal so small a one may be mostly the k-mesh's noise."]}, "run_times": {"this_property": ["r²SCAN single point with electric field gradients (10 atoms, 3,136 k-points): 18 s on 16 vCPUs (AMD EPYC).", "r²SCAN single point with electric field gradients (10 atoms, 1,452 k-points): 25 s on 4 vCPUs (AMD EPYC).", "r²SCAN single point (10 atoms, 676 k-points): 21 s on 4 vCPUs (AMD EPYC).", "Together these used 7.9 vCPU-minutes."]}}